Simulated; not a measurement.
{"formula": "RbK2AgBr4", "space_group": "Cmcm", "property": "refractive index and optical absorption", "method": {"name": "r²SCAN+rVV10 by independent particles, moved to HSE06's gap, without excitons, local fields, phonons or spin–orbit coupling", "program": "dft", "known_error": "In our tests on 54 crystals with direct gaps over 1.2 eV, it missed the refractive index measured below the gap by 3% on average, while Abbe numbers were about a quarter too high, and absorption near the edge was often only half the measured."}, "notes": ["The onsets rest on HSE06's gap, which is too narrow in such halides, and leave out excitons, which lower a real edge and so take back part of that error. In our tests on five, that gap lay from 1.5 eV under the measured edge of absorption to 0.3 above it.", "The remaining notes are on the crystal's structure and ground state.", "r²SCAN+rVV10 puts Cu's and Ag's filled d levels too high, so such a compound's gap is typically 1 to 2 eV too narrow, and can close."], "caution": "Some of these results are doubtful; see the notes after them.", "values": {"refractive_index_at_long_wavelengths": 1.69, "electronic_permittivity": 2.87, "refractive_index_at_589_nm": 1.72, "refractive_index_at_589_nm_by_polarisation": {"along a": 1.74, "along b": 1.73, "along c": 1.71}, "birefringence_at_long_wavelengths": 0.022, "birefringence_at_589_nm": 0.026, "abbe_number": 31, "onset_of_direct_absorption_at_1_per_μm_eV": 4.29, "onset_above_band_gap_eV": 0.07, "onset_of_direct_absorption_at_10_per_μm_eV": 4.88, "direct_absorption_at_589_nm_per_μm": 0, "efficiency_of_an_ideal_solar_cell_0.5_μm_thick_by_direct_absorption_percent": 0.0}, "structure": {"cell": {"a": 4.565, "b": 15.24, "c": 15.799}, "sites": [["Rb", "4c", 0, 0.1168, 0.25], ["K", "8f", 0, 0.3682, 0.0554], ["Ag", "4c", 0, 0.8486, 0.25], ["Br", "4a", 0, 0, 0], ["Br", "4c", 0, 0.445, 0.25], ["Br", "8f", 0, 0.2696, 0.6236]], "relaxed_in": "r²SCAN+rVV10", "starting_structure": "a calculated one from the Alexandria database"}, "ground_state": {"method": "r²SCAN+rVV10", "program": "dft", "energy_above_hull_meV_per_atom": 25, "magnetic_order": "none"}, "notes_on_the_results": {"notes": ["Every transition is moved up by 0.82 eV, which makes the least direct gap 4.22 eV, as in HSE06. That is also its band gap.", "The transition across r²SCAN+rVV10's least direct gap, at Γ, is weak: its Kane energy 2|p|²/m is 0.73 eV, as a mean over polarisations (0.00 along a, 0.00 along b and 2.2 along c). The first transition at that point whose mean Kane energy is 1 eV or more lies 0.06 eV higher.", "Some polarisation reaches 1 per μm at 4.25 eV, and at 4.41 eV all of them do, a spread of 0.16 eV. By axis, it is first reached at 4.28 eV along a, 4.41 eV along b and 4.25 eV along c.", "Up to 11 eV, the mean ε₂, smoothed by 0.1 eV, has peaks of 1.0 at 5.0 eV, 4.6 at 8.4 eV and 3.3 at 10.4 eV.", "Spin–orbit coupling, which is left out, narrows the band gap by 0.06 eV, and may move the onsets by as much."]}, "run_times": {"this_property": ["HSE06 single point with band energies (16 atoms, 12 k-points, bands at 3 k-points): 26 s on 16 vCPUs (Intel Xeon).", "r²SCAN+rVV10 single point with independent-particle optics (16 atoms, 40 k-points, 20-point k-mesh for the optics, 168 bands, k·p interpolation between the k-points): 56 s on 4 vCPUs (AMD EPYC).", "r²SCAN+rVV10 single point with independent-particle optics (16 atoms, 40 k-points, 1 k-point for the optics, 38 empty bands): 34 s on 4 vCPUs (AMD EPYC).", "Together these used 13 vCPU-minutes."]}}